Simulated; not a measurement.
{"material": "amorphous Mg₂₈In₂₆Sn₂₃Zn₂₃ oxide", "family": "amorphous oxide semiconductors", "design": {"base": "Sn", "second": "Zn", "second_percent": 23, "third": "Mg", "third_percent": 28, "fourth": "In", "fourth_percent": 26}, "nominal_atomic_percent": {"In": 11.02, "Mg": 11.86, "O": 57.63, "Sn": 9.75, "Zn": 9.75}, "method": "The learned potential PET-MAD-S 1.6 cooled 6 melts of about 101 atoms (starting temperature 3700 to 3900 K) at 82 to 260 K/ps, with its pressure corrected to DFT's, to 45% of their starting temperature, and then to 300 K in a few ps. r²SCAN+rVV10 then relaxed each glass's atoms and volume at 0 K. Springs kept the hot anions from pairing. So fast a quench leaves more disorder than a real glass has, and the composition may really crystallise or unmix. VASP then calculated the cells in r²SCAN+rVV10 at one k-point, without spin. A cell counts as relaxed if no force is over 0.15 eV/Å. A learned potential proposes how the ions follow a strain or a field, and directions in which it slides are pinned. That can leave one cell's modulus a fifth too high. The moduli are Voigt's averages, an upper bound. Neighbours are counted within 1.32 times the cation's usual distance to its three nearest anions, and their means are over the cations. The mean bond length averages each kind of bond's median. The formation energy is from the elements' crystals and molecules, whose runs had their own cutoff and k-meshes, with no correction. The electrons' responses are plain r²SCAN's. ε∞ is from our DFT code, by perturbation theory on a 3×3×3 mesh, with the cells as VASP had relaxed them. The ions' part of κ is VASP's, with Born charges from a finite field at one k-point. The spectrum is VASP's, of independent electrons on a 3×3×3 mesh, with the empty bands raised by HSE06's shift. Tauc's line is fitted where α is 30,000 to 200,000 per cm, and no gap is given where it ends well below the cells' lowest transitions. The index is at 633 nm, from our DFT code's ε∞, with that spectrum's dispersion.", "check_against_measurements": {"summary": "Against measurements on dense films and bulk glasses of oxides and oxynitrides, this method's mean error, and its root-mean-square error in a change, were: density 1% low and 5% (45 cases); Young's modulus 18% low and 21% (29 cases); index 1% high and 3% (34 cases); dielectric constant κ 3% low and 37% (76 cases); Tauc gap 13% low and 23% (31 cases, and 1 with no value). Over amorphous materials of all sorts, they were 1% high and 2% for 50 bond lengths, and 1% high and 13% for 53 coordination numbers. No formation energy or thermal conductivity was compared. Those cases had ε∞ from VASP's finite field at one k-point, so the index and κ with our DFT code's ε∞ haven't been compared with measurements.", "properties": {"density": {"bar": "met", "least_change_taken_as_resolved": "12%"}, "Young's modulus": {"bar": "missed, with an error in a change of 21% (23% among films), against a bar of 11% and 64% for predicting no change", "least_change_taken_as_resolved": "26%"}, "refractive index": {"bar": "missed, with an error in a change of 4.1% among films, against a bar of 3.5% and 19% for predicting no change", "least_change_taken_as_resolved": "7%"}, "dielectric constant κ": {"bar": "missed, with an error in a change of 37% (45% among films), against a bar of 15% and 90% for predicting no change", "least_change_taken_as_resolved": "57%"}, "mean bond length": {"bar": "missed, with an error in a change of 2.7% among films, against a bar of 2% and 22% for predicting no change", "least_change_taken_as_resolved": "4%"}, "mean coordination number": {"bar": "missed, with an error in a change of 13% (15% among films), against a bar of 10% and 69% for predicting no change", "least_change_taken_as_resolved": "17%"}}}, "density_g_per_cm3": {"mean": 5.715, "standard_error": 0.044, "cells": 6}, "youngs_modulus_gpa": {"mean": 116.663, "standard_error": 3.527, "cells": 6}, "refractive_index": {"mean": 2.061, "standard_error": 0.007, "cells": 4}, "static_dielectric_constant": {"mean": 14.678, "standard_error": 0.372, "cells": 4}, "mean_coordination": {"mean": 5.113, "standard_error": 0.049, "cells": 6}, "mean_bond_length_angstrom": {"mean": 2.07, "standard_error": 0.004, "cells": 6}, "formation_energy_ev_per_atom": {"mean": -1.997, "standard_error": 0.007, "cells": 6}, "reuss_lower_bound_on_youngs_modulus_gpa": 108.104, "neighbours": {"In": {"O": {"number": 5.53, "median_distance_angstrom": 2.153}}, "Mg": {"O": {"number": 4.903, "median_distance_angstrom": 2.036}}, "O": {"In": {"number": 1.049, "median_distance_angstrom": 2.153}, "Mg": {"number": 1.014, "median_distance_angstrom": 2.036}, "Sn": {"number": 0.96, "median_distance_angstrom": 2.065}, "Zn": {"number": 0.739, "median_distance_angstrom": 2.004}}, "Sn": {"O": {"number": 5.661, "median_distance_angstrom": 2.065}}, "Zn": {"O": {"number": 4.356, "median_distance_angstrom": 2.004}}}, "notes_on_the_results": {"remarks": ["1 of the 6 melts showed Bragg peaks at first, and ended amorphous only when cooled again, faster.", "HSE06's highest filled and lowest empty levels at Γ, which may be a defect's, lie 2.41, 2.59, 2.41, 1.90 eV apart in the cells. It puts the six levels on each side of the gap 1.14 eV further apart, on average, than r²SCAN does.", "No Tauc gap is given, since the fitted line ends below the cells' lowest transitions.", "The cells' own indices are 2.064, 2.041, 2.062, 2.076, and those cells' mean density is 5.778 g/cm³."]}, "run_times": ["r²SCAN response to a field in our DFT code, 4 runs (99 to 104 atoms): 27 to 32 s each on one H100."]}